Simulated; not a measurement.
{"formula": "YIrZn2", "space_group": "Pnma", "property": "orbital make-up of the electronic states", "method": {"name": "r²SCAN, with Löwdin's projections of the states", "program": "our DFT code", "known_error": "In our tests on 61 crystals, our DFT code and VASP agreed within 0.05 eV on a centre and 1 point on a share nine times in ten, but another choice of orbitals often changes a share by 10 to 60% of itself, and typically moves a centre by 0.1 eV, or by 0.3 for an early metal's d and 0.7 for a metal's p."}, "notes": ["Our DFT code projects the states on free atoms' orbitals, made orthogonal by Löwdin's method, and our own script averages over energy, so counts and shares are approximate.", "A shell's centre is the mean energy of the middle 80% of its filled states, over all its element's atoms, and its marks are the means around their 10% and 90% points. Its count includes its share of the bonds, so a formally empty shell has one too.", "In our tests against measurement (in arXiv:1505.05245 and arXiv:2007.11150), r²SCAN put the d states of Zn and Cd 1.6 to 3.2 eV too high.", "Energies are from the Fermi level, and states are counted down to −12 eV, or −17 for Y 4d and Zn 3d. A shell may have gaps between its marks, so its centre is a mean and needn't be a level. Weight in a distant band can pull a mark far out, and the centre too.", "Densities of states are of both spins, and are converged to about 5%, except beside narrow peaks and in dips. Those at the Fermi level are averaged over about 0.1 eV, so beside a steep edge they take in its tail.", "The d shell of Y is wide enough to take in part of the neighbours' states, so its weight in the filled states and at the Fermi level can be too high.", "These states are calculated without spin–orbit coupling, which would split Ir 5d."], "caution": "Some of these results are doubtful; see the notes after them.", "structure": {"cell": {"a": 7.486, "b": 7.219, "c": 5.424}, "sites": [["Y", "4c", 0.0465, 0.25, 0.1034], ["Ir", "4c", 0.3691, 0.25, 0.8507], ["Zn", "8d", 0.1591, 0.0538, 0.5892]], "relaxed_in": "r²SCAN", "starting_structure": "a calculated one from the Alexandria database"}, "values": {"filled_shells": {"Y 4d": {"electrons_per_atom": 2.3, "centre_eV": -2.76, "lower_mark_eV": -6.0, "upper_mark_eV": -0.4}, "Ir 5d": {"electrons_per_atom": 8.4, "centre_eV": -2.7, "lower_mark_eV": -4.8, "upper_mark_eV": -1.4}, "Zn 3d": {"electrons_per_atom": 9.9, "centre_eV": -7.3, "lower_mark_eV": -7.6, "upper_mark_eV": -6.9}}, "states_at_the_fermi_level_per_eV_per_atom": 0.48, "mean_states_per_eV_per_atom_in_ranges_from_the_fermi_level": {"−1.5 to 0 eV": 0.43, "−0.3 to 0 eV": 0.51, "0 to 0.3 eV": 0.48, "0 to 1.5 eV": 0.48}, "shares_at_the_fermi_level_percent": {"Y 4d": 37, "Ir 5d": 20, "Zn 3d": 1, "the rest": 42}, "states_at_the_fermi_level_per_eV_per_atom_of_its_element": {"Y 4d": 0.7, "Ir 5d": 0.38, "Zn 3d": 0.014}}, "ground_state": {"method": "r²SCAN", "program": "our DFT code", "energy_above_hull_meV_per_atom": 36, "magnetic_order": "none"}, "notes_on_the_results": {"notes": ["Within 1.5 eV of the Fermi level the density of states, per eV and atom and averaged over about 0.1 eV, is highest (0.59) at +1.15 eV. Within 1.5 eV of the Fermi level it is lowest (0.37) at −1.00 eV.", "The rest of the states lies in shells that aren't named, such as most elements' outer s, or in no orbital, as between the atoms. At the Fermi level it is so large that the named shells are a poor description. Most metals' empty p shells aren't projected on, so their neighbours' counts and shares take in part of that weight."]}, "run_times": {"this_property": ["Our DFT code, r²SCAN single point with density of states (16 atoms, 175 k-points, 972-point k-mesh for the density of states): 40 s on 16 vCPUs (AMD EPYC)."]}}